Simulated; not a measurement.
{"formula": "Ba3SnI2", "space_group": "C2/m", "property": "relaxed structure and formation energy", "method": {"name": "r²SCAN+rVV10", "program": "dft"}, "notes": ["A learned potential took the relaxation's first steps, and DFT finished it. No distortion of lower symmetry was looked for, except any that an order of spins or orbitals brings, so the crystal may be unstable against one.", "The values with spin–orbit coupling rest on a further run, with no atom moved. All the others leave it out.", "The hull is built from a list of measured and predicted phases of these elements, in the same method. Most of those were relaxed by a learned potential and then loosely by DFT, which in a few left the potential's cell as it was.", "A label such as Ba1 counts that element's sites, in the structure's order.", "The formation energy is relative to bcc Ba, grey Sn and solid I₂."], "caution": "Some of these results are doubtful; see the notes after them.", "structure": {"cell": {"a": 8.829, "b": 15.254, "c": 8.657, "beta": 109.58}, "sites": [["Ba", "4i", 0.2805, 0, 0.778], ["Ba", "8j", 0.2459, 0.3224, 0.771], ["Sn", "4g", 0, 0.3316, 0], ["I", "2a", 0, 0, 0], ["I", "2d", 0, 0.5, 0.5], ["I", "4h", 0, 0.1553, 0.5]], "relaxed_in": "r²SCAN+rVV10", "before_relaxation": {"source": "a calculated one from the Alexandria database", "space_group": "C2/m", "cell": {"a": 8.919, "b": 15.423, "c": 8.907, "beta": 109.38}, "sites": [["Ba", "4i", 0.2832, 0, 0.7799], ["Ba", "8j", 0.2463, 0.3212, 0.776], ["Sn", "4g", 0, 0.3323, 0], ["I", "2a", 0, 0, 0], ["I", "2d", 0, 0.5, 0.5], ["I", "4h", 0, 0.1576, 0.5]]}}, "values": {"formation_energy_eV_per_atom": -1.452, "energy_above_hull_meV_per_atom": 0, "cohesive_energy_eV_per_atom": 3.63, "band_gap_eV": 0.17, "gap_is_direct": false, "least_direct_gap_eV": 0.32, "density_g_per_cm3": 4.74, "volume_Å3_per_atom": 45.77, "magnetic_order": "none", "formation_energy_with_spin_orbit_eV_per_atom": -1.445, "band_gap_with_spin_orbit_eV": 0.16, "least_direct_gap_with_spin_orbit_eV": 0.31, "dimensions_of_bonding": 3, "is_polar": false, "nearest_neighbours_Å": {"Ba–Sn": 3.39, "Ba–I": 3.56}, "neighbours": {"Ba1": "2 Sn at 3.40 Å and 4 I (1 at 3.56, 1 at 3.61 and 2 at 3.68 Å)", "Ba2": "2 Sn at 3.39 and 3.40 Å and 4 I (2 at 3.65, 1 at 3.76 and 1 at 3.77 Å)", "Sn": "6 Ba (2 at 3.39 and 4 at 3.40 Å) [octahedron, angles 82 to 93°]", "I1": "6 Ba (2 at 3.61 and 4 at 3.65 Å) [IBa₆ octahedron, angles 83 to 97°]", "I2": "6 Ba (2 at 3.56 and 4 at 3.76 Å) [IBa₆ octahedron, angles 85 to 95°]", "I3": "6 Ba (2 at 3.65, 2 at 3.68 and 2 at 3.77 Å) [IBa₆ octahedron, angles 83 to 100°]"}, "lowest_mixture_of_other_formulas": [{"formula": "Ba2Sn", "space_group": "Pnma", "share_of_atoms": 0.5, "formation_energy_eV_per_atom": -0.788, "structure_is_from": "the Materials Project"}, {"formula": "BaI2", "space_group": "Pnma", "share_of_atoms": 0.5, "formation_energy_eV_per_atom": -2.096, "structure_is_from": "the Materials Project"}], "energy_above_that_mixture_meV_per_atom": -10}, "notes_on_the_results": {"notes": ["With a gap as narrow as this crystal's, r²SCAN+rVV10 can put the wrong valley lowest, as it does in Ge.", "Through its 4 I, each Ba shares edges with 5 Ba, and corners with 10 Ba (Ba–I–Ba 83 to 180°). That count leaves out Sn.", "Another structure of this formula, one built by analogy with a form of Ba₃GeI₂, in space group Fddd, is level with the crystal, and has nearly the same volume.", "No moments survive from a start with parallel spins.", "The band gap is indirect, from a point near k = (0.67, 0, −0.29) to the zone-boundary point k = (0, 1, 0). The least direct gap lies at a point near k = (0.61, 0.16, −0.44). Here k is in the reciprocal axes of the conventional cell.", "Spin–orbit coupling changes the gap by at most a third, and on average narrows the direct gaps by under a third of the least one, so the bands are taken not to be inverted by it.", "In r²SCAN+rVV10, a gap as narrow as this crystal's is often half the real one, or less."], "on_the_method": {"known_error": "On compounds with a large volume per atom in our tests, it missed measured formation enthalpies by 0.06 eV per atom and volumes by 1.7% on average. Its competing phases and elements may have used any of our builds. Put on one zero, their energies agreed within 0.13 meV per atom in nine of ten, but about one magnetic run in fifty ended in another state."}}, "run_times": {"relaxation_and_ground_state": ["The learned potential PET-MAD, first guess at the structure, which DFT may not use (12 atoms): 12 s on 4 vCPUs (AMD EPYC).", "r²SCAN+rVV10 single point, 2 runs (12 atoms, 3×3×3 k-mesh, spin-polarised): 5 s (light settings) and 8 s on 16 vCPUs.", "r²SCAN+rVV10 single point, 2 runs (12 atoms, 3×3×3 k-mesh): 12 s (light settings) and 23 s on 4 vCPUs (Intel Xeon).", "r²SCAN+rVV10 relaxation, 2 runs (12 atoms): 8 s (32 k-points, 6 steps) and 15 s (80 k-points, 2 steps) on 16 vCPUs.", "r²SCAN+rVV10 single point with band energies, 3 runs (12 atoms, 36 k-points): from 9 s (bands at 52 k-points) to 29 s (bands at 98 k-points) on 16 vCPUs, summing to 60 s.", "r²SCAN+rVV10+SOC single point with band energies, 2 runs (12 atoms, 3×3×3 k-mesh): 12 s (bands at 13 k-points) and 34 s (with a search for the band edges over many further k-points) on 16 vCPUs.", "Together these used 41 vCPU-minutes."]}}